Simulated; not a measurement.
{"formula": "Ni2TiAl", "space_group": "Fm-3m", "property": "the formation energy and the cohesive energy", "method": {"name": "the RPA on formation and cohesion, starting from the crystal as relaxed in r²SCAN", "program": "VASP 6.6.1", "as_run": ["VASP calculated the energy by the RPA, with exact exchange, on r²SCAN's orbitals, for the structure that r²SCAN relaxed, and moved no atom."], "by_quantity": ["formation energy: RPA; from hcp Ti", "cohesive energy: RPA"], "in_general": "Exact exchange plus correlation in the random-phase approximation (RPA), on r²SCAN's orbitals, for the relaxed crystal, its elements and most free atoms, without vibrations. It takes metals and magnets. In our tests it missed 41 measured formation enthalpies by 0.05 eV per atom on average, and r²SCAN by 0.07. Twelve light insulators' cohesive energies were 0.1 to 0.4 eV per atom below the measurements in Goldzak et al. (2022). VASP gives the exchange and correlation energies. In a second check, our DFT code repeats them for the crystal and most elements, but no free atom. Our own scripts combine and extrapolate runs with several cutoffs, k-meshes, boxes and frozen cores.", "caveats": ["The error is judged from the changes with the k-mesh and from tests against a second program. The cohesive energy's error also has an allowance for the free atoms, which is largest, and partly a guess, for an open d shell. Both errors leave out the RPA's own error.", "The RPA's orbitals, r²SCAN's and not PBEsol's, were chosen here partly because they matched measured energies and volumes slightly better, in tests that may have included this crystal."]}, "notes": ["VASP calculated the energy by the RPA, with exact exchange, on r²SCAN's orbitals, for the structure that r²SCAN relaxed, and moved no atom.", "The exact exchange has a correction for the frozen outer core of Al, from separate runs with and without those shells in the valence.", "The error is judged from the changes with the k-mesh and from tests against a second program. The cohesive energy's error also has an allowance for the free atoms, which is largest, and partly a guess, for an open d shell. Both errors leave out the RPA's own error. Between two forms of one formula the elements cancel, which usually leaves an error of 0.01 to 0.025 eV per atom. The calculations went as far as 125 k-points for Ni₂TiAl, with reduced cutoffs on the finest mesh."], "values": {"formation_energy_by_the_RPA_in_eV_per_atom": "-0.59 (from hcp Ti)", "cohesive_energy_by_the_RPA_in_eV_per_atom": 4.67}, "structure": {"cell": {"a": 5.847}, "sites": [["Ni", "8c", 0.25, 0.25, 0.25], ["Ti", "4a", 0, 0, 0], ["Al", "4b", 0.5, 0.5, 0.5]], "relaxed_in": "r²SCAN", "starting_structure": "a calculated one from the Materials Project"}, "notes_on_the_results": {"notes": ["Formation energy by the RPA: −0.59 ± 0.04 eV per atom, from ferromagnetic fcc Ni (space group Fm-3m), hcp Ti (space group P6_3/mmc) and fcc Al (space group Fm-3m), whose energies were found beforehand. r²SCAN makes the moments of metallic Ni too large, so the magnetic part of its energy is the RPA's on PBEsol's orbitals, which in VASP changes the metal's energy by only 0.001 eV for each Ni atom. Solid Ni, Ti and Al are as r²SCAN+rVV10 relaxed them.", "r²SCAN itself gives a formation energy of −0.636 eV per atom, from ω-Ti (space group P6/mmm, lower in r²SCAN than its usual form).", "Cohesive energy by the RPA: 4.67 ± 0.34 eV per atom, from free atoms, without zero-point motion. For comparison, it gives 4.3 ± 0.6 for ferromagnetic fcc Ni, 4.6 ± 0.6 for hcp Ti and 3.22 for fcc Al, in eV per atom.", "r²SCAN itself gives a cohesive energy of 5.03 eV per atom."], "on_the_method": {"uncertainty_of_the_calculation": {"formation energy": "0.04 eV per atom", "cohesive energy": "0.34 eV per atom"}}}, "run_times": {"this_calculation": ["Choice of k-meshes: 1 s on 4 vCPUs (Intel Xeon).", "VASP, r²SCAN ground state (4 atoms, 18×18×18 k-mesh): 5.8 min on 16 vCPUs (AMD EPYC).", "VASP, RPA@r²SCAN total energy with its ground state (4 atoms, 3×3×3 k-mesh, 460 eV cutoff, all bands, 307 eV response cutoff): 5.1 min on 16 vCPUs (AMD EPYC).", "VASP, EXX@r²SCAN energy with its ground state, 2 runs (4 atoms, 3×3×3 k-mesh): 23 to 46 s each on 16 vCPUs (AMD EPYC).", "VASP, RPA@r²SCAN total energy at reduced cutoffs with its ground state, 3 runs (4 atoms, 380 eV cutoff, bands to 220 eV, 150 eV response cutoff): from 1.8 min (3×3×3 k-mesh) to 11 min (4×4×4 k-mesh) on 16 vCPUs, summing to 19 min.", "Together these used 8.4 vCPU-hours."]}}